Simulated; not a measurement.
{"property": "core-level binding energies and their shifts (XPS)", "surface": "bare NiSi(010), in the setting Pnma, whose b is the shortest axis", "species": "aniline (aniline), adsorbed whole. 2 of its C are each bonded to 1 Ni of the surface; 3 of its C are each bonded to 1 Si of the surface.", "structure_from": "r²SCAN+rVV10 in our DFT code relaxed it, after a search with a learned potential. It's the lowest structure found in which the adsorbate stays whole, and its reactions, which may lead lower, weren't searched for. In that functional it lies at -2.29 eV from the clean slab and the free adsorbate.", "series": ["Core levels after adsorption of ammonia and the primary amines, RNH2, on bare NiSi(010), in the setting Pnma, whose b is the shortest axis, changing the group R", "Core levels after adsorption of substituted benzenes on bare NiSi(010), in the setting Pnma, whose b is the shortest axis, changing the substituent", "Core levels after adsorption of aniline on bare silicides and aluminides, changing the compound"], "slab": "The slab was cut from the bulk crystal, with 5 atomic layers. The lowest 2 are held at the bulk's places. Here its cell has 40 Ni, 40 Si, N, 6 C and 7 H in all, on 1.13 nm², which makes 0.89 of the added species per nm². This five-layer slab takes a (1×2) distortion of up to 0.5 Å, which is calculated and not a measured one, and an adsorbate can change it. The clean face is metastable, as a rearranged form of a slab of 80 atoms lies about 0.1 eV lower in r²SCAN+rVV10.", "definition": "A binding energy is the energy that takes one electron out of that atom's core shell, with the other electrons relaxed and the nuclei held, as in the main line of an X-ray photoelectron spectrum (XPS). It counts from the Fermi level. For a shift from a gas, the clean face's work function is added. A shift is this line less the other, so that a positive one is a higher binding energy. Its initial-state part is the change in the depth of the shell's Kohn–Sham level without a hole, and its final-state part is the rest, which is negative where the hole is better screened. Satellites, multiplets and vibrations are left out.", "method": "Plane-wave PAW DFT in VASP 6.6.1, in r²SCAN, RPBE and PBEsol, all on that one structure, with a cutoff of 450 eV, real-space projectors, Gaussian smearing of 0.15 eV, a shifted 3×3 mesh, and the Coulomb kernel cut off across the vacuum. The PAW files are Ni, Si_GW, N_GW, C and H. Each energy is the difference of two self-consistent total energies, with and without the hole (ΔSCF). The hole is spherical and has no spin, and the rest of the core is frozen. The runs have no spin. The electron goes to the Fermi level. Our own classical correction, for a charge and its mirror image with the calculated dipole, takes out the repulsion of the hole's periodic images. Charges are Bader's, from critic2, and count the hole's own. They're only a rough guide to a shift, since a hole makes its atom's basin swell, and the border between two atoms of one element moves easily. So a species' gain of Bader electrons overstates what the hole draws from the slab, most of all where its atom is bonded to the surface. A bond here is a distance within about 0.4 Å of the sum of two covalent radii.", "scale": "The calculation gives only differences, so each functional is made to match one measured line of each element, which no shift depends on: C 1s at 290.84 eV in CH4 gas (as given by Wang and Chong, 2025); N 1s at 405.52 eV in NH3 gas (as given by Jana and Herbert, 2023); Ni 2p3/2 at 852.8 eV from the Fermi level in NiAl (as given by Hsu et al., 1988); Si 2p3/2 at 107.1 eV in SiH4 gas (our estimate from the 107.3 eV that Ozaki et al., 2016 give for Si 2p, which we take for the doublet's centre).", "known_errors": "Our lab check was on faces of metals, clean and with atoms or small molecules. r²SCAN missed 19 measured shifts of the substrate's own top atoms by 0.07 eV on average, or 20% of their mean size (RPBE by 0.06 eV and PBEsol by 0.06 eV), and by 0.1 at most, and had the right sign in 15 of the 15 of 0.2 eV or more. It missed 34 binding energies by 0.20 eV on average, or 0.05% (RPBE by 0.26 eV and PBEsol by 0.27 eV), and by 0.7 at most. In a change of those from one species or surface to another it missed by 0.29 eV, or 23% of the changes' mean size. That met our own marks. It had no case like this one, with such a species on this sort of substrate, so these values' errors may be larger. The scale of Ni is set in a metallic crystal, and carries over to other materials less well. On such scales r²SCAN's binding energies of gases were off from measurements by -0.1 to +0.1 eV for Sn, -1.2 to -0.3 eV for Ti, -1.1 to -0.3 eV for Cr, +0.3 to +0.4 eV for Fe and +0.2 to +0.9 eV for Co (at most 0.3%), and no other element was tested. A distance between such a line and another element's has that error too, and shifts between like compounds should be surer. On the molecules by which we chose the PAW files, r²SCAN's shifts differed on average from those of all-electron PySCF, whose whole core relaxes, by 0.05 eV for C (1%; 10 molecules; 0.03 eV in the final-state part alone), 0.04 eV for N (1%; 8 molecules; 0.02 eV in the final-state part alone), 0.08 eV for Ni (8%; 3 molecules; 0.23 eV in the final-state part alone) and 0.18 eV for Si (7%; 6 molecules; 0.11 eV in the final-state part alone). In tests on Al, Cu or Ru, a line moved by 0.02 eV on average and 0.07 at most with the holes twice as far apart, at the same coverage (6 holes, in PBEsol); by 0.01 eV on average and 0.02 at most with a finer k-mesh (6 holes, in PBEsol); by 0.04 eV on average and 0.14 at most with a cutoff of 600 eV and exact projectors (6 holes, in r²SCAN). At the top of a tall species the holes' distance moved one by 0.11 eV. No thicker slab of a metal was tested. No shift of a surface species from a free molecule was checked against measurements, and such a one also has the error of the face's vacuum level. The lines are for this coverage, and include the field of the species in the other cells. In three PBEsol tests outside metals, a quarter of the coverage moved a line by 0.14 to 0.37 eV, or 14 to 27% of the species' change to the vacuum level. A line also depends on its structure: bonds 0.02 Å shorter moved one molecule's Hf 4f by 0.22 eV.", "substrate": {"about": "Its own lines are of a hole in a supercell of 96 atoms of the bulk crystal, at the slab's calculated lattice. The scales' crystals have lattices of their own, so even a pure metal's line can differ a little from the one that sets its scale.", "binding_energy_eV": {"Ni 2p3/2": {"r²SCAN": 853.74, "RPBE": 853.68, "PBEsol": 853.66}, "Si 2p3/2": {"r²SCAN": 99.57, "RPBE": 99.68, "PBEsol": 99.77}}, "clean_face's_work_function_eV": {"r²SCAN": 4.72, "RPBE": 4.54, "PBEsol": 4.73}, "work_function_with_the_species_in_r²SCAN_eV": 3.65}, "lines": [{"line": "C 1s", "atom": "C1", "which_is": "C in aniline, bonded to H and 2 C, and to Si of the surface", "atoms_like_it_with_itself": 3, "bond_lengths_ang": {"H": [1.09], "C": [1.44, 1.5], "surface Si": [2.02]}, "height_over_the_clean_face's_outermost_heavy_atom_ang": 2.0, "binding_energy_eV": {"r²SCAN": 284.81, "RPBE": 284.78, "PBEsol": 284.86}, "shifts": [{"from": "free aniline's C bonded to H and 2 C (the one at 289.86 eV in r²SCAN, 1.39 and 1.40 Å from its heavy neighbours)", "eV": {"r²SCAN": -0.33, "RPBE": -0.45, "PBEsol": -0.37}, "initial-state_part_in_r²SCAN_eV": 1.95, "final-state_part_in_r²SCAN_eV": -2.28}], "in_r²SCAN": {"bader_charge_without_and_with_the_hole_e": [-0.44, -1.34], "species'_gain_of_bader_electrons_with_the_hole": 0.65, "range_of_the_like_atoms'_initial-state_shifts_from_this_one_eV": [-0.09, 0.06], "correction_for_the_hole's_images_already_included_eV": -0.01}}, {"line": "N 1s", "atom": "N2", "which_is": "N in aniline, bonded to 2 H and C", "atoms_like_it_with_itself": 1, "bond_lengths_ang": {"H": [1.01, 1.02], "C": [1.33]}, "height_over_the_clean_face's_outermost_heavy_atom_ang": 2.5, "binding_energy_eV": {"r²SCAN": 400.02, "RPBE": 399.92, "PBEsol": 399.91}, "shifts": [{"from": "free aniline's N bonded to 2 H and C", "eV": {"r²SCAN": -0.55, "RPBE": -0.75, "PBEsol": -0.67}, "initial-state_part_in_r²SCAN_eV": 2.27, "final-state_part_in_r²SCAN_eV": -2.82}], "in_r²SCAN": {"bader_charge_without_and_with_the_hole_e": [-1.36, -1.36], "species'_gain_of_bader_electrons_with_the_hole": 0.65, "correction_for_the_hole's_images_already_included_eV": -0.01}}, {"line": "C 1s", "atom": "C3", "which_is": "C in aniline, bonded to H and 2 C, and to Ni of the surface", "atoms_like_it_with_itself": 2, "bond_lengths_ang": {"H": [1.09], "C": [1.38, 1.5], "surface Ni": [2.21]}, "height_over_the_clean_face's_outermost_heavy_atom_ang": 2.0, "binding_energy_eV": {"r²SCAN": 284.44, "RPBE": 284.42, "PBEsol": 284.54}, "shifts": [{"from": "free aniline's C bonded to H and 2 C (the one at 289.69 eV in r²SCAN, 1.39 and 1.39 Å from its heavy neighbours)", "eV": {"RPBE": -0.64, "PBEsol": -0.5}, "initial-state_part_in_r²SCAN_eV": 2.13, "final-state_part_in_r²SCAN_eV": -2.66}], "in_r²SCAN": {"bader_charge_without_and_with_the_hole_e": [-0.08, -1.2], "species'_gain_of_bader_electrons_with_the_hole": 0.78, "correction_for_the_hole's_images_already_included_eV": -0.01}}, {"line": "C 1s", "atom": "C4", "which_is": "C in aniline, bonded to N and 2 C", "atoms_like_it_with_itself": 1, "bond_lengths_ang": {"N": [1.33], "C": [1.44, 1.46]}, "height_over_the_clean_face's_outermost_heavy_atom_ang": 2.1, "binding_energy_eV": {"r²SCAN": 285.65, "RPBE": 285.52, "PBEsol": 285.69}, "shifts": [{"from": "free aniline's C bonded to N and 2 C", "eV": {"r²SCAN": -0.96, "RPBE": -1.13, "PBEsol": -0.98}, "initial-state_part_in_r²SCAN_eV": 2.6, "final-state_part_in_r²SCAN_eV": -3.56}], "in_r²SCAN": {"bader_charge_without_and_with_the_hole_e": [0.49, -0.72], "species'_gain_of_bader_electrons_with_the_hole": 1.01, "correction_for_the_hole's_images_already_included_eV": 0.0}}, {"line": "Ni 2p3/2", "atom": "Ni5", "which_is": "surface Ni bonded to 4 Si, and to 2 C of the species", "atoms_like_it_with_itself": 1, "bond_lengths_ang": {"Si": [2.25, 2.3, 2.33, 2.36], "species C": [2.11, 2.21]}, "height_over_the_clean_face's_outermost_heavy_atom_ang": 0.2, "binding_energy_eV": {"r²SCAN": 853.17, "RPBE": 853.13, "PBEsol": 853.13}, "shifts": [{"from": "the substrate's own line", "eV": {"r²SCAN": -0.57, "RPBE": -0.55, "PBEsol": -0.54}, "initial-state_part_in_r²SCAN_eV": -0.61, "final-state_part_in_r²SCAN_eV": 0.04}], "in_r²SCAN": {"bader_charge_without_and_with_the_hole_e": [-0.33, 0.01], "correction_for_the_hole's_images_already_included_eV": 0.0}}, {"line": "Si 2p3/2", "atom": "Si6", "which_is": "surface Si bonded to 4 Ni and Si, and to C of the species", "atoms_like_it_with_itself": 3, "bond_lengths_ang": {"Ni": [2.33, 2.37, 2.44, 2.52], "Si": [2.45], "species C": [2.05]}, "height_over_the_clean_face's_outermost_heavy_atom_ang": 0.2, "binding_energy_eV": {"r²SCAN": 99.39, "RPBE": 99.48, "PBEsol": 99.61}, "shifts": [{"from": "the substrate's own line", "eV": {"r²SCAN": -0.18, "RPBE": -0.2, "PBEsol": -0.16}, "initial-state_part_in_r²SCAN_eV": -0.18, "final-state_part_in_r²SCAN_eV": 0.0}], "in_r²SCAN": {"bader_charge_without_and_with_the_hole_e": [0.71, -0.21], "range_of_the_like_atoms'_initial-state_shifts_from_this_one_eV": [-0.02, 0.18], "correction_for_the_hole's_images_already_included_eV": 0.0}}], "agreement_of_the_functionals": {"shifts_whose_sign_they_agree_on": 6, "shifts_whose_sign_they_disagree_on": 0, "their_mean_span": "0.12 eV, or 22% of the shifts' mean size"}, "clean_face's_top_atoms'_binding_energies_in_r²SCAN_eV": ["Si bonded to 4 Ni and Si, 0.0 Å deep: 98.99", "Ni bonded to 4 Si, 0.0 Å deep: 852.90", "Si bonded to 5 Ni, 0.0 Å deep: 99.49", "Ni bonded to 5 Si, 0.1 Å deep: 852.82", "Ni bonded to 6 Si, 1.4 Å deep: 853.49", "Si bonded to 6 Ni and Si, 1.7 Å deep: 99.35", "Ni bonded to 6 Si, 2.0 Å deep: 853.55"], "structure": {"about": "In Å, with z along the outward normal. The atoms with lines are numbered, and the rest of the species and the slab's nearest atoms follow.", "cell_ang": [[10.179, 0.0, 0.0], [0.0, 11.095, 0.0], [0.0, 0.0, 20.0]], "atoms": ["C1 0.00 0.00 0.00", "N2 -0.10 2.33 0.52", "C3 -2.22 -1.19 -0.04", "C4 -0.74 1.23 0.14", "Ni5 -1.20 -1.96 -1.84", "Si6 -4.26 -0.34 -1.82", "C -2.15 1.33 -0.22", "C -3.02 0.06 -0.23", "C -0.85 -1.23 0.11", "H 0.92 2.34 0.50", "H -0.53 3.24 0.35", "H -2.63 2.13 0.34", "H -3.73 0.13 0.61", "H -2.79 -2.06 0.28", "H -0.38 -2.11 0.54", "H 0.92 -0.03 0.59", "Si -2.08 2.20 -2.03", "Si 0.46 -0.37 -1.93", "Si -0.21 -2.86 -3.65", "Si -2.60 -1.06 -3.47", "Ni -6.11 -1.76 -2.02", "Si -1.90 -4.20 -2.08", "Ni -3.56 1.20 -3.47", "Ni -3.66 -2.68 -2.15", "Ni -6.06 0.63 -3.29", "Ni 1.44 -2.53 -2.16", "Ni -1.15 4.42 -2.14", "Ni -8.77 3.63 -2.03", "Ni -1.03 0.60 -3.46", "Ni -3.71 3.74 -2.07", "Si -7.05 2.23 -1.90", "Si -5.24 -2.85 -3.71", "Si -4.51 0.06 -5.21", "Ni -1.08 -1.43 -5.27"]}, "run_times": ["the ground state of a slab in VASP, in PBEsol and then RPBE and then r²SCAN (94 atoms): 1,517 s on 16 vCPUs (AMD EPYC).", "a core hole of a slab in VASP, in PBEsol and then RPBE and then r²SCAN, 6 runs (94 atoms): 1,179 to 1,727 s each on 16 vCPUs (AMD EPYC)."]}